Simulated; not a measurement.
{"formula": "Ag6Zn3In", "space_group": "P2_1/m", "property": "electric field gradients and quadrupole couplings", "method": {"name": "r²SCAN", "program": "dft", "known_error": "In our tests on 74 crystals, 83 quadrupole couplings of various elements lay typically 10% from the measured ones, and within 25% four times in five, though small ones can be far off."}, "notes": ["Spin–orbit coupling is left out, which can move the gradients at and beside In. In our tests it moved some heavy elements' by next to nothing, and Bi's in Bi₂Se₃ by over half."], "caution": "Some of these results are doubtful; see the notes after them.", "values": {"sites": null}, "structure": {"cell": {"a": 8.43, "b": 4.292, "c": 9.314, "beta": 97.09}, "sites": [["Ag", "2e", 0.0377, 0.25, 0.3992], ["Ag", "2e", 0.2268, 0.25, 0.9785], ["Ag", "2e", 0.3393, 0.25, 0.2914], ["Ag", "2e", 0.4434, 0.25, 0.5904], ["Ag", "2e", 0.6711, 0.25, 0.2215], ["Ag", "2e", 0.8759, 0.25, 0.8057], ["Zn", "2e", 0.1501, 0.25, 0.6825], ["Zn", "2e", 0.751, 0.25, 0.5167], ["Zn", "2e", 0.9538, 0.25, 0.1044], ["In", "2e", 0.5585, 0.25, 0.8963]], "relaxed_in": "r²SCAN", "starting_structure": "a calculated one from the Alexandria database"}, "ground_state": {"method": "r²SCAN", "program": "dft", "energy_above_hull_meV_per_atom": 27, "magnetic_order": "none"}, "notes_on_the_results": {"notes": ["The gradients are for atoms at rest. Vzz is the tensor's principal value of largest size, in 10²¹ V/m², and η its asymmetry. C_Q is the size of eQVzz/h, for ¹¹⁵In, which has spin 9/2 and Q = +772 mb (Stone, IAEA, INDC(NDS)-0833, 2021). A site's number counts its element's sites in the structure's order. None is given as a value, since a gradient at In didn't settle.", "The gradient at In didn't settle, since its Vzz of about +0.88 changes by 0.69 on a coarser mesh of k-points.", "Vzz at other sites: Ag1 +2.81, Ag2 +1.05, Ag3 −1.29, Ag4 +1.47, Ag5 +1.99, Ag6 −1.87, Zn1 −0.43, Zn2 +0.30, Zn3 −1.13. Vzz at Ag2, Zn1 and Zn2 is unsure, since it changes much with the k-points.", "At another element's site that isn't called unsure, a coarser mesh of k-points may change the gradient by up to a quarter, or by 0.04 × 10²¹ V/m² where it is small."]}, "run_times": {"this_property": ["r²SCAN single point with electric field gradients, 2 runs (20 atoms): 28 s (300 k-points) and 74 s (560 k-points) on 16 vCPUs."]}}